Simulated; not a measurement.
{"formula": "Zr2Pd2In", "space_group": "P4_2/mnm", "property": "plasma frequency and Fermi velocity", "method": {"name": "r²SCAN", "program": "The DFT code and BoltzTraP2 26.3.1", "known_error": "In our tests on 28 metals, its plasma frequencies missed the measured ones by 13% in the median and were mostly too high, most of all in the magnets Fe and FeSn, at 1.7 and 2.6 times the measured."}, "notes": ["BoltzTraP2 interpolated the bands from 945 irreducible k-points. The sums over the Fermi surface are at 300 K, without spin–orbit coupling. The plasma frequency is Drude's, unscreened. All electrons are taken to have one mean free path λ, which isn't calculated. Correlations that make electrons heavier are left out."], "caution": "The crystal's structure or ground state is in some doubt; see the notes after the results.", "structure": {"cell": {"a": 7.483, "c": 6.877}, "sites": [["Zr", "4f", 0.1546, 0.1546, 0], ["Zr", "4g", 0.3145, 0.6855, 0], ["Pd", "8j", 0.3706, 0.3706, 0.2185], ["In", "4d", 0, 0.5, 0.25]], "relaxed_in": "r²SCAN", "starting_structure": "a calculated one from the Alexandria database"}, "values": {"plasma_frequency_eV": 3.05, "rms_fermi_velocity_1e5_m_per_s": 3.55, "resistivity_times_mean_free_path_1e-16_ohm_m2": 19.9, "lowest_plasma_frequency_eV": 2.4, "highest_plasma_frequency_eV": 4.06, "resistivity_times_mean_free_path_along_best_axis_1e-16_ohm_m2": 12.0, "resistivity_times_mean_free_path_along_worst_axis_1e-16_ohm_m2": 29.5}, "ground_state": {"method": "r²SCAN", "program": "dft", "energy_above_hull_meV_per_atom": 0, "magnetic_order": "none"}, "notes_on_the_results": {"notes": ["The plasma frequency is 2.40 eV in the ab plane and 4.06 along c, with a root mean square of 3.05. On their own k-mesh, these sums have 0.54 states per eV and atom at the Fermi level.", "The resistivity times λ is 29.5 × 10⁻¹⁶ Ω m² in the ab plane and 12.0 along c, with a harmonic mean of 19.9.", "The remaining notes are on the crystal's structure and ground state.", "Learned potentials relaxed some other structures of this formula and put them higher, and DFT didn't calculate them, so one may still be lower."]}, "run_times": {"this_property": ["r²SCAN single point with band energies, 10 runs (20 atoms, 128 k-points): from 13 s (bands at 30 k-points) to 3.4 min (bands at 473 k-points) on 16 vCPUs, summing to 10 min.", "BoltzTraP2, band interpolation and Boltzmann transport, 5 runs (20 atoms, 10 bands): from 2 s (30 irreducible k-points) to 10 s (945 irreducible k-points) on 4 vCPUs (AMD EPYC), summing to 20 s.", "Together these used 2.8 vCPU-hours."]}}